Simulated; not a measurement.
{"formula": "AgPtGaO4", "space_group": "Imma", "property": "band gap", "method": {"name": "HSE06, without phonons or spin–orbit coupling, but for the values that name the coupling", "program": "dft", "known_error": "We have no test on such crystals, and in our tests on nine compounds of Pd, Pt or Ir without moments, none an oxide, fluoride or chloride, HSE06 missed the measured gap by 0.3 eV on average, either way."}, "notes": ["HSE06's band edges were sought on its k-mesh, at points where the ground state's bands lie at or near their edges, and where its own levels pointed to a narrower gap. So a place that symmetry doesn't fix is usually taken from those bands, and is only rough.", "The change that spin–orbit coupling makes to the gap is from HSE06 made self-consistent with it.", "Coordinates of k are in the reciprocal axes of the conventional cell."], "structure": {"cell": {"a": 6.01, "b": 6.388, "c": 8.816}, "sites": [["Ag", "4e", 0, 0.25, 0.6455], ["Pt", "4a", 0, 0, 0], ["Ga", "4c", 0.25, 0.25, 0.25], ["O", "8h", 0, 0.0474, 0.2292], ["O", "8i", 0.2114, 0.25, 0.0204]], "relaxed_in": "r²SCAN", "starting_structure": "a calculated one from the Alexandria database"}, "values": {"band_gap_eV": 2.16, "gap_type": "indirect", "valence_top_at": "near k = (0, 0.33, 0)", "conduction_bottom_at": "zone-boundary point k = (0, 0, 1)", "least_direct_gap_eV": 2.54, "least_direct_gap_at": "near k = (0, 0, 0.89)", "band_gap_with_spin_orbit_eV": 2.23, "least_direct_gap_with_spin_orbit_eV": 2.6}, "ground_state": {"method": "r²SCAN", "program": "dft", "energy_above_hull_meV_per_atom": 46, "band_gap_eV": 1.07, "band_gap_with_spin_orbit_eV": 1.12, "magnetic_order": "none"}, "run_times": {"this_property": ["HSE06 single point with band energies, 2 runs (14 atoms): 11 s (3×3×3 k-mesh, bands at 3 k-points) and 38 s (108 k-points, bands at 8 k-points) on 16 vCPUs (AMD EPYC).", "HSE06+SOC single point with band energies (14 atoms, 3×3×3 k-mesh, bands at 3 k-points): 78 s on 16 vCPUs (AMD EPYC).", "Together these used 34 vCPU-minutes."]}}